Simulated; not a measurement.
{"formula": "RhPt3Al4", "space_group": "R3", "property": "Bader charges", "method": {"name": "r²SCAN, with Bader's analysis of the density", "program": "our DFT code", "known_error": "In our tests on over 100 crystals, our DFT code's and VASP's mean charges of an element differed by 0.01 e in the median, and by about 0.3 e at most, in perchlorates, where our DFT code's match a calculation with all the electrons."}, "notes": ["A Bader charge is not an oxidation state: in a salt it's usually smaller, and in an alloy it also counts how the atoms share the space.", "Our own script averages the atoms' charges, and gives any maximum of the density on a bond between two like atoms of a non-metal or metalloid to those atoms.", "Electrons between the atoms, as in an electride, count as an atom's unless the density has a maximum there.", "The values leave out spin–orbit coupling."], "values": {"mean_charges_e": {"Rh": -1.86, "Pt": -2.21, "Al": 2.12}, "mean_basin_volumes_Å3": {"Rh": 21.7, "Pt": 24.1, "Al": 5.2}}, "structure": {"cell": {"a": 6.87, "c": 8.413}, "sites": [["Rh", "3a", 0, 0, 0], ["Pt", "9b", 0.035, 0.7693, 0.4675], ["Al", "3a", 0, 0, 0.6985], ["Al", "9b", 0.1065, 0.3952, 0.8996]], "relaxed_in": "r²SCAN", "starting_structure": "a calculated one from the Open Quantum Materials Database"}, "ground_state": {"method": "r²SCAN", "program": "our DFT code", "energy_above_hull_meV_per_atom": 52, "magnetic_order": "none"}, "run_times": {"this_property": ["Our DFT code, r²SCAN single point with Bader charges (8 atoms, 686 k-points): 45 s on 4 vCPUs (AMD EPYC)."]}}